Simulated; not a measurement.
{"subject": "Segregation of Cl to the coincidence interface of Mo(110) with Ru(0001)", "series": ["Guests at the coincidence interface of Mo(110) with Ru(0001), in which the guest changes", "Cl at the interfaces of Mo (bcc), in which the other material or the faces that meet changes"], "method": "Plane-wave PAW r²SCAN, at a cutoff of 450 eV, with no spin–orbit coupling, zero-point energy or entropy. The periodic cell has 154 sites and one guest for every 1.05 nm² of the interface, 9.5 Å from its images. Its size is fixed, and its second interface, whose atoms are held, is 13.3 Å away across the Mo. The learned potential PET-MAD proposed forms at the interface from 84 starts. r²SCAN relaxed 8 of those forms, mostly the likeliest to be lowest. The perfect crystal, in a cell of 128 sites, was searched likewise. The starts had the guest both on sites and in holes, and an atom that it replaces goes to the perfect crystal. A guest beside a vacancy wasn't tried, and a large one may lie lower there. Nor was it tried on the sites of the Ru or inside that, where it may lie lower. Relaxations ran to 0.015 eV/Å, looser than the program's default, on 4 k-points with a Gaussian smearing of 0.25 eV. Each energy is a single point on 24 k-points, at a smearing of 0.15 eV, with a search for lower electronic states, extrapolated to no smearing. In those the program solves a few k-points and interpolates to the rest, which isn't its default, and the search's trials take a coarser mesh. The other cells' meshes are about as dense. The other methods are such single points on r²SCAN's lowest structures, scaled to their own volume of Mo: PBEsol (390 eV, lengths × 0.9932) and RPBE (390 eV, lengths × 1.008). Neighbours are an element's atoms up to 1.25 times as far as its nearest. A segregation energy is a form's energy less that of the guest's lowest form in the perfect crystal, so a negative one means that the interface binds it. Whether the guest would dissolve or precipitate isn't tested.", "known_errors": "In our tests on 6 cases at interfaces, twice the area moved the lowest segregation energy by 0.04 eV on average (8% of the mean size, and at most 0.11 eV), and the change in the work of separation by 0.07 eV on average (8% of the mean size, and at most 0.18 eV). Harder searches on other potentials found a form over 0.05 eV lower, in the bulk or at the interface, in none of 20 random cases, and on the faces in 4 of 20. None of those tests had a compound wire or SiO2. ", "lab_check": "Too few measurements could be compared to pass or fail our segregation energies at interfaces. Against the only one, a loosely measured enthalpy at Al's interface with Al₂O₃, r²SCAN bound the guest too weakly, by 57% of the measured size.", "clean_interface": {"method": "r²SCAN", "surface_cells_of_wire_and_partner": [15, 16], "angle_between_their_shortest_lattice_vectors_deg": 24.7, "wire_strain_percent": 0, "partner_principal_strains_percent": [3.0, 0.9], "wire_thickness_A": 13.3, "partner_thickness_A": 8.6, "wire_atoms_in_a_full_layer": 15, "wire_atoms_added_at_the_interface": 0, "wires_outer_layers": [{"atoms": 15, "spacing_from_the_partners_first_layer_A": 2.27}], "pairs_across_the_interface": {"Mo-Ru": {"shortest_A": 2.43, "within_3.6_A": {"pairs_per_nm2": 51.3, "mean_A": 2.94}}}, "work_of_separation_J_m2": 4.95, "work_of_parting_one_layer_within_the_wire_J_m2": 5.99, "found_by": "learned potentials' searches over translations and the number of the wire's atoms, with the lowest forms relaxed in r²SCAN. The orientation and termination were chosen, and the interface was kept sharp."}, "in_the_perfect_crystal": [{"form": "in place of Mo", "r²SCAN": {"site_without_the_guest": {"neighbours": "14 Mo at a mean 2.91 Å", "Voronoi_volume_A3": 15.6}, "guest_off_that_site_A": 0.47, "guest_to_neighbours_A": {"Mo": [2.49, 2.49, 2.49, 2.49, 2.77, 3.04, 3.05, 3.05, 3.05]}, "guest_Voronoi_volume_A3": 15.7, "largest_move_of_the_host_A": 0.09, "guest_Bader_charge_e": -0.8}}], "at_the_interface": [{"form": "in place of Mo, 1.1 Å from the plane", "such_places_per_nm2": 1.9, "r²SCAN": {"site_without_the_guest": {"neighbours": "1 Ru at a mean 2.43 Å and 10 Mo at a mean 2.90 Å", "Voronoi_volume_A3": 15.9}, "guest_to_neighbours_A": {"Mo": [2.49, 2.5, 2.56, 2.65, 2.93, 3.04, 3.06], "Ru": [2.5]}, "guest_Voronoi_volume_A3": 15.8, "largest_move_of_the_host_A": 0.19, "guest_Bader_charge_e": -0.76, "segregation_energy_eV": -1.38}}, {"form": "in place of Mo, 1.1 Å from the plane (the roomiest site)", "such_places_per_nm2": 0.95, "r²SCAN": {"site_without_the_guest": {"neighbours": "1 Ru at a mean 2.43 Å and 10 Mo at a mean 2.90 Å", "Voronoi_volume_A3": 15.9}, "guest_off_that_site_A": 0.47, "guest_to_neighbours_A": {"Ru": [2.46], "Mo": [2.48, 2.5, 2.57, 2.69, 2.92, 3.05, 3.07]}, "guest_Voronoi_volume_A3": 15.9, "largest_move_of_the_host_A": 0.22, "guest_Bader_charge_e": -0.76, "segregation_energy_eV": -1.21}}, {"form": "in place of Mo, 1.1 Å from the plane", "such_places_per_nm2": 1.9, "r²SCAN": {"site_without_the_guest": {"neighbours": "2 Ru at a mean 2.72 Å and 10 Mo at a mean 2.90 Å", "Voronoi_volume_A3": 15.7}, "guest_off_that_site_A": 0.34, "guest_to_neighbours_A": {"Mo": [2.45, 2.51, 2.55, 2.69, 2.91, 2.96], "Ru": [2.5]}, "guest_Voronoi_volume_A3": 15.6, "largest_move_of_the_host_A": 0.17, "guest_Bader_charge_e": -0.76, "segregation_energy_eV": -1.05}}, {"form": "in place of Mo, 1.1 Å from the plane", "such_places_per_nm2": 1.9, "r²SCAN": {"site_without_the_guest": {"neighbours": "3 Ru at a mean 2.82 Å and 10 Mo at a mean 2.90 Å", "Voronoi_volume_A3": 15.6}, "guest_to_neighbours_A": {"Mo": [2.49, 2.53, 2.54, 2.56, 2.88, 2.89, 2.96], "Ru": [2.61, 3.14]}, "guest_Voronoi_volume_A3": 15.4, "largest_move_of_the_host_A": 0.16, "guest_Bader_charge_e": -0.78, "segregation_energy_eV": -0.98}}, {"form": "in place of Mo, 1.1 Å from the plane (the tightest site)", "such_places_per_nm2": 1.9, "r²SCAN": {"site_without_the_guest": {"neighbours": "3 Ru at a mean 2.77 Å and 10 Mo at a mean 2.89 Å", "Voronoi_volume_A3": 15.3}, "guest_off_that_site_A": 0.31, "guest_to_neighbours_A": {"Mo": [2.44, 2.46, 2.52, 2.54, 2.76, 2.86, 2.98], "Ru": [2.88, 3.16, 3.17]}, "guest_Voronoi_volume_A3": 15.1, "largest_move_of_the_host_A": 0.15, "guest_Bader_charge_e": -0.8, "segregation_energy_eV": -0.75}}, {"form": "in place of Mo, 1.0 Å from the plane", "such_places_per_nm2": 1.9, "r²SCAN": {"site_without_the_guest": {"neighbours": "3 Ru at a mean 2.82 Å and 10 Mo at a mean 2.91 Å", "Voronoi_volume_A3": 15.8}, "guest_off_that_site_A": 0.68, "guest_to_neighbours_A": {"Ru": [2.41, 2.83, 3.0], "Mo": [2.48, 2.52, 2.53, 2.57]}, "guest_Voronoi_volume_A3": 16.0, "largest_move_of_the_host_A": 0.17, "guest_Bader_charge_e": -0.73, "segregation_energy_eV": -0.62}}], "lowest_form": {"segregation_energy_eV": {"r²SCAN": -1.38, "PBEsol": -1.18, "RPBE": -1.19}, "agreement": "The methods agree on the sign. In r²SCAN, PBEsol and RPBE the interface binds the guest. They span 0.20 eV, or 14% of the largest."}, "cohesion": {"method": "The cell is parted between its two materials by 13 Å of vacuum, with a dipole correction, and relaxed. The change in the work of separation is the guest's energy on the faces less that in its lowest form at the interface (Rice and Wang's measure), so a positive one strengthens it and a negative one embrittles it. This is ideal brittle parting, with no plasticity, and it matters only as far as the guest gathers there. r²SCAN relaxed 5 of the potential's forms on the faces. The two materials stay joined at the cell's second interface.", "lab_check": "This sort missed its lab check, of the sign of a guest's effect on adhesion. With the guest in the lowest form that counted on either face, r²SCAN (in some cases r²SCAN+rVV10) had the right sign in 12 of 13 cases where it lowers a measured adhesion, and in 6 of 11 where it raises one (3 of 11 before we found values on oxides' faces unsound, and stopped counting them). With the guest kept on the wire's face those were 9 of 13 and 9 of 11. Most of the measurements are loose, and a bare face can be far more reactive than a real one.", "with_the_guest_on_the_face_of_the_wire": {"form": "added, 1.9 Å beyond the outermost plane of the face of Mo", "r²SCAN": {"guest_to_neighbours_A": {"Mo": [2.49, 2.58, 2.58]}, "largest_move_of_the_host_A": 0.1, "guest_Bader_charge_e": -0.65, "change_in_work_function_eV": -0.04, "segregation_energy_eV": -6.3}, "change_in_work_of_separation_eV_per_guest": {"r²SCAN": -4.92, "PBEsol": -4.55, "RPBE": -4.75}, "at_this_coverage": {"r²SCAN": {"J_m2": -0.75, "percent_of_the_clean_work": -15.1}}, "agreement": "The methods agree on the sign. In r²SCAN, PBEsol and RPBE it lowers the work of separation of the interface. They span 0.37 eV, or 8% of the largest."}, "with_the_guest_on_the_face_of_the_other_material": {"form": "added, 1.9 Å beyond the outermost plane of the face of Ru", "r²SCAN": {"guest_to_neighbours_A": {"Ru": [2.48, 2.49, 2.49]}, "largest_move_of_the_host_A": 0.05, "guest_Bader_charge_e": -0.5, "change_in_work_function_eV": -0.01, "segregation_energy_eV": -5.9}, "change_in_work_of_separation_eV_per_guest": {"r²SCAN": -4.51, "PBEsol": -4.18, "RPBE": -4.33}, "at_this_coverage": {"r²SCAN": {"J_m2": -0.69, "percent_of_the_clean_work": -13.9}}, "agreement": "The methods agree on the sign. In r²SCAN, PBEsol and RPBE it lowers the work of this parting, which isn't the easiest. They span 0.33 eV, or 7% of the largest."}}, "structure": {"about": "The lowest form at the interface, relaxed in r²SCAN, in Å, from the guest outwards. The interface is normal to z.", "cell": [[-5.457, -7.718, 0.0], [11.824, -2.573, 0.0], [-0.055, -0.078, 21.991]], "atoms": "Cl 0.00 0.00 0.00; Mo -2.48 -0.19 0.11; Mo -0.72 2.39 0.14; Ru 0.53 -0.17 2.44; Mo 1.11 1.04 -2.06; Mo -0.68 -1.50 -2.08; Mo -1.65 1.09 -2.16; Mo 3.03 -0.25 0.11; Mo 1.19 -2.82 0.10; Mo 2.10 2.40 0.11; Mo -1.59 -2.82 0.15; Ru -1.79 1.40 2.39; Mo 2.07 -1.54 -2.10; Ru -2.02 -1.30 2.42; Ru 0.76 2.57 2.39; Ru 0.21 -2.95 2.39; Ru 2.99 1.03 2.35; Ru 2.70 -1.75 2.35; Mo -3.40 2.30 0.14; Mo 0.20 3.63 -2.10; Mo -3.42 -1.51 -2.09; Mo 0.20 -0.24 -4.32; Mo 3.85 1.06 -2.10; Mo 0.21 -4.07 -2.10; Ru -1.06 -0.01 4.50; Mo 3.85 -2.81 0.15; Ru -4.17 0.34 2.37; Ru 1.45 1.14 4.47; Mo -2.52 3.64 -2.09; Ru 1.17 -1.63 4.49; Mo -4.35 1.06 -2.08; Mo -0.71 2.34 -4.33; Ru -1.57 4.07 2.43; Mo -2.55 -0.23 -4.33; Mo 2.94 3.63 -2.12; Mo -4.30 -2.86 0.12; Mo 2.92 -0.23 -4.32; Mo 1.10 -2.81 -4.33; Mo 4.72 2.37 0.13; Mo -5.28 -0.25 0.16; Mo 2.01 2.34 -4.33; Ru -0.84 2.70 4.55; Ru 3.17 3.67 2.33; Mo -1.63 -2.80 -4.32; Mo 4.78 -1.52 -2.10; Mo 2.95 -4.10 -2.11; Ru -1.32 -2.76 4.55; Ru 2.60 -4.46 2.34; Ru -4.57 -2.30 2.46; Ru -4.11 3.12 2.41; Mo 5.71 -0.13 0.12; Ru 5.19 -0.78 2.42; Ru 3.65 -0.48 4.50; Ru -3.55 -1.09 4.52; Ru -3.34 1.65 4.52; Mo -3.45 2.34 -4.32; Ru 1.64 3.88 4.51; Ru 1.00 -4.33 4.50; Ru 3.96 2.26 4.51; Mo 3.83 -2.80 -4.32; Ru 5.60 2.03 2.43; Ru 3.49 -3.18 4.53; Ru 0.56 -0.13 6.60; Mo -6.15 -1.52 -2.09; Mo 1.08 1.04 -6.56; Mo -4.36 -2.81 -4.32; Mo -0.74 -1.53 -6.55; Mo -5.26 -0.24 -4.33; Mo 4.74 2.34 -4.32; Mo -1.65 1.04 -6.55; Ru -1.75 1.41 6.59; Mo 6.57 1.06 -2.11; Ru -1.95 -1.30 6.61; Ru -3.13 4.36 4.50; Mo 1.99 -1.52 -6.55; Mo 5.66 -0.23 -4.32; Ru 0.75 2.58 6.60; Ru -6.74 -0.86 2.42; Ru 0.28 -2.92 6.61; Ru 3.07 0.98 6.56; Ru 2.76 -1.77 6.59; Ru -5.83 0.44 4.52; Mo 0.17 3.62 -6.55; Mo -7.05 -2.72 0.15; Mo -3.47 -1.53 -6.56; Mo 3.81 1.05 -6.55; Ru 6.17 0.58 4.51; Mo 0.17 -4.10 -6.55; Mo 7.45 2.32 0.10; Ru -4.25 0.37 6.57; Mo -2.55 3.62 -6.55; Ru -6.10 -2.29 4.53; Mo -4.37 1.04 -6.55; Ru -1.54 4.14 6.62; Mo 2.90 3.61 -6.56; Ru 3.23 3.68 6.58; Mo 4.72 -1.52 -6.55; Mo 2.90 -4.10 -6.55; Ru -4.46 -2.38 6.61; Ru -4.04 3.07 6.60; Ru 2.60 -4.46 6.56; Ru 5.26 -0.70 6.57; Mo -7.08 -2.80 -4.32; Ru -0.98 -0.04 8.71; Mo 0.15 -0.25 -8.77; Ru 5.55 2.07 6.59; Ru 1.58 1.21 8.67; Ru 1.10 -1.58 8.69; Mo 7.47 2.34 -4.33; Mo -0.76 2.32 -8.78; Mo -6.19 -1.52 -6.55; Mo -2.58 -0.26 -8.78; Ru -0.84 2.69 8.79; Mo 2.88 -0.24 -8.78; Mo 1.07 -2.82 -8.77; Mo 1.97 2.32 -8.78; Ru -1.31 -2.77 8.79; Mo 6.54 1.05 -6.56; Mo -1.67 -2.83 -8.78; Ru -3.51 -0.98 8.67; Ru -6.74 -0.84 6.60; Ru 3.72 -0.50 8.70; Ru -3.33 1.70 8.75; Ru 1.62 3.91 8.71; Mo -3.48 2.32 -8.79; Ru 1.05 -4.34 8.69; Ru 4.04 2.28 8.75; Mo 3.80 -2.81 -8.77; Ru 3.55 -3.14 8.82; Mo -4.40 -2.82 -8.77; Ru -3.11 4.39 8.69; Mo 4.70 2.32 -8.79; Mo -5.30 -0.25 -8.78; Mo 5.62 -0.24 -8.78; Ru -5.84 0.47 8.70; Ru 6.17 0.56 8.66; Ru -5.98 -2.36 8.69; Mo 0.91 0.90 10.97; Mo -0.75 -1.52 -10.98; Mo -1.75 0.97 10.97; Mo 1.99 -1.62 10.99; Mo 0.15 3.63 -10.98; Mo 3.70 0.95 10.96; Mo -7.12 -2.81 -8.77; Mo -3.58 -1.71 10.97; Mo 7.44 2.33 -8.75; Mo 0.11 -4.10 -11.00; Mo -2.57 3.58 -11.00; Mo 2.83 3.52 10.97; Mo -4.47 0.93 10.96; Mo 4.65 -1.59 10.99; Mo 2.79 -4.22 10.99; Mo -6.31 -1.53 10.99; Mo 6.57 1.12 -11.00"}, "run_times": ["relaxations with the learned potential PET-MAD, which propose the guest's sites, 3 runs (128 to 154 atoms): 132 to 509 s each on 16 vCPUs (AMD EPYC).", "r²SCAN relaxation, 15 runs (128 to 155 atoms): 177 to 1,224 s each on 8 vCPUs (AMD EPYC, Intel Xeon).", "r²SCAN single point, with a search for lower electronic states, in the DFT code, 2 runs (128 to 154 atoms): 340 to 1,393 s each on 16 vCPUs (AMD EPYC).", "r²SCAN single point, with a search for lower electronic states, in the DFT code (128 atoms): 35 s on one H100.", "PBEsol stresses of the perfect crystal, for its lattice, in the DFT code (1 atoms): 5 s on 16 vCPUs (AMD EPYC).", "PBEsol single point, with a search for lower electronic states, in the DFT code, 8 runs (128 to 155 atoms): 23 to 41 s each on one H200.", "RPBE stresses of the perfect crystal, for its lattice, in the DFT code (1 atoms): 4 s on 16 vCPUs (AMD EPYC).", "RPBE single point, with a search for lower electronic states, in the DFT code (128 atoms): 24 s on one H100.", "RPBE single point, with a search for lower electronic states, in the DFT code, 7 runs (128 to 155 atoms): 22 to 43 s each on one H200.", "r²SCAN single point, with a search for lower electronic states, in the DFT code, 10 runs (154 to 155 atoms): 54 to 93 s each on one H200.", "r²SCAN relaxation, 7 runs (154 to 155 atoms): 14 to 22 s each on one H200."]}